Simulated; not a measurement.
{"material": "amorphous In₆₆Ga₂₄Sn₁₀ oxide", "nominal_atomic_percent": {"Ga": 9.41, "In": 25.88, "O": 60.78, "Sn": 3.92}, "how_its_cells_were_made": "The learned potential PET-MAD-S 1.6 cooled 6 melts of about 100 atoms (starting temperature 3400 to 3900 K) at 76 to 250 K/ps, with its pressure corrected to DFT's, to 45% of their starting temperature, and then to 300 K in a few ps. VASP, in r²SCAN+rVV10 without spin, then relaxed each glass's atoms and volume at 0 K. Springs kept the hot anions from pairing. So fast a quench leaves more disorder than a real glass has, and the composition may really crystallise or unmix.", "cell": "Number 4 of 6. One cell's values scatter about the glass's.", "atoms_in_the_cell": {"Ga": 10, "In": 26, "O": 62, "Sn": 4}, "structure": {"method": "A learned potential's quench, last relaxed in r²SCAN+rVV10 by our DFT code.", "cubic_cell_side_angstrom": 10.96, "positions_angstrom": {"Ga": [[5.74, 6.09, 7.67], [5.51, 10.1, 2.67], [0.53, 9.07, 1.88], [6.15, 2.31, 2.48], [8.05, 9.37, 3.37], [3.52, 7.98, 2.55], [2.95, 4.09, 7.77], [0.18, 8.02, 9.57], [9.2, 3.61, 4.71], [10.03, 1.52, 7.39]], "In": [[7.65, 0.9, 5.38], [8.26, 6.72, 5.62], [8.44, 6.65, 9.51], [9.85, 0.96, 2.71], [8.78, 9.65, 0.23], [2.19, 10.9, 4.12], [0.39, 4.82, 0.46], [3.05, 6.07, 9.89], [4.93, 9.73, 5.63], [5.73, 4.08, 10.3], [4.29, 2.43, 4.97], [1.21, 3.21, 4.77], [0.13, 5.88, 7.08], [8.17, 3.83, 8.03], [6.11, 0.49, 0.07], [10.79, 1.65, 10.36], [3.39, 4.56, 2.19], [2.18, 8.36, 7.13], [8.66, 6.84, 2.0], [8.36, 3.84, 1.03], [7.66, 9.5, 8.15], [6.22, 5.62, 3.66], [3.7, 6.09, 5.5], [4.98, 1.13, 7.78], [10.12, 9.36, 5.95], [5.62, 7.93, 0.15]], "O": [[10.4, 5.78, 2.27], [5.93, 6.16, 5.76], [8.76, 2.66, 6.27], [3.56, 0.48, 5.94], [2.24, 5.57, 0.77], [4.93, 9.78, 10.38], [8.07, 4.98, 4.49], [6.18, 4.32, 8.12], [10.72, 4.75, 5.29], [10.19, 3.16, 0.96], [3.29, 8.16, 0.71], [2.5, 0.52, 10.89], [1.8, 4.76, 3.48], [7.61, 7.58, 3.67], [2.9, 10.13, 8.29], [1.2, 10.06, 5.93], [2.17, 7.84, 9.25], [3.02, 2.08, 8.11], [0.15, 7.99, 7.6], [3.9, 8.12, 6.09], [8.21, 8.6, 6.37], [0.66, 1.91, 6.36], [7.59, 10.73, 9.82], [6.67, 7.42, 8.57], [9.34, 8.67, 9.38], [4.24, 3.22, 0.9], [2.62, 1.96, 3.82], [5.2, 3.63, 3.44], [4.14, 6.27, 3.36], [8.98, 5.74, 7.5], [0.71, 10.69, 2.74], [10.18, 7.48, 4.86], [0.28, 0.51, 8.58], [10.49, 6.36, 10.2], [9.52, 2.53, 8.86], [1.43, 4.96, 8.34], [0.77, 9.19, 0.02], [7.89, 4.67, 10.11], [1.68, 6.63, 5.67], [7.33, 10.19, 1.82], [3.89, 5.95, 7.7], [5.14, 0.81, 2.02], [10.41, 2.58, 3.8], [5.4, 8.31, 2.21], [3.16, 3.96, 5.91], [6.46, 10.27, 4.33], [5.02, 6.04, 10.64], [6.82, 2.53, 0.74], [7.75, 2.04, 3.47], [6.02, 10.42, 7.25], [1.34, 3.03, 10.53], [5.15, 1.81, 9.71], [9.17, 10.56, 4.25], [8.98, 0.06, 6.91], [9.66, 8.75, 2.04], [1.59, 7.88, 2.92], [3.72, 4.06, 9.46], [7.18, 5.3, 1.84], [7.72, 7.68, 0.31], [3.78, 9.66, 3.6], [9.77, 0.46, 0.73], [5.94, 1.99, 6.1]], "Sn": [[2.84, 9.61, 10.33], [1.85, 0.59, 7.33], [3.17, 2.31, 10.38], [0.58, 6.33, 3.91]]}}, "density": {"method": "The volume that VASP's r²SCAN+rVV10 gave after the learned potential's quench.", "known_error": "It was 4% from the measured density (root mean square) in 45 oxide glasses and dense films.", "g_per_cm3": 6.5}, "thermal_conductivity": {"method": "Calculated by the harmonic theory of Allen and Feldman, in r²SCAN+rVV10 without spin, by our plane-wave PAW DFT code. That relaxed the cell's atoms again at its volume, to 0.003 eV/Å, and found its force constants by perturbation theory, at 500 eV and Γ. They were interpolated to 4×4×4 wavevectors, with the long-ranged forces of the Born charges. A mode's diffusivity sums its couplings to the others by the heat flux, and we gave that sum's delta function a Gaussian's standard deviation of 1 meV, which is four spacings of the lower half of the modes. The modes have Bose–Einstein statistics, and the structure is frozen at every temperature. Anharmonicity, the long free paths of sound waves, any electrons' heat and a film's interfaces are left out.", "known_error": "It usually reads low, and it failed its check on films. For about 55 bulk oxide glasses at room temperature, it gave a median 0.8 of the measured value, and 0.65 to 1.1 for eight in ten. About a quarter of those were measured as diffusivities, which we multiplied by our own heat capacities. For 19 oxide and nitride films the median was 0.8 too, but that range was 0.5 to 1.6, and it predicted the changes between one laboratory's films no better than assuming none. In–Zn and In–Ga–Zn oxides read 0.45 to 0.75, and no oxide of Hf or Zr could be checked. Other temperatures are nearly unchecked, and the cold values can be much lower still, as Si₃N₄'s was at 100 K.", "at_300_k_w_per_m_k": 0.777, "along_x_y_and_z_at_300_k_w_per_m_k": [0.828, 0.767, 0.737], "by_temperature_w_per_m_k": {"100 K": 0.431, "150 K": 0.568, "200 K": 0.664, "250 K": 0.731, "300 K": 0.777, "400 K": 0.833, "500 K": 0.864, "600 K": 0.881}}, "dielectric_response": {"method": "Perturbation theory in r²SCAN+rVV10 by our DFT code, on a shifted 2×2×2 mesh, with the ions' part from the harmonic modes at Γ. One soft mode can dominate that part in a cell.", "known_error": "These weren't themselves checked against measurements. In 356 oxide cells both constants were a median 2% above those of a method in VASP, whose static constant erred by about 25% against measured oxides. That one was 1.6 to 1.8 times too high for five of nine films with much La or Zr, and only 0.4 to 0.6 of the four highest measured constants, those of Nb₂O₅, SrTa₂O₆, LaLuO₃ and a bismuth borate.", "electronic_dielectric_constant": 4.26, "static_dielectric_constant": 16.2, "mean_born_charges_e": {"Ga": 2.98, "In": 3.27, "O": -2.11, "Sn": 4.04}}, "notes_on_the_results": {"remarks": ["1 of the 6 melts showed Bragg peaks at first, and ended amorphous only when cooled again, faster."]}, "run_times": ["r²SCAN+rVV10 relaxation, perturbation theory with a field and Allen–Feldman sums in our DFT code (102 atoms): 943 s on 16 vCPUs (AMD EPYC)."]}